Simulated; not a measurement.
{"fragment": "Ti(CH3)Cl", "formula": "TiCH3Cl", "face": "C54-TiSi₂(131)", "about": "Part of a network of reactions for the thermal atomic layer deposition of TiSi2 on itself. The slab was cut from the crystal at rev-vdW-DF2's lattice (a = 4.805, b = 8.267, c = 8.541 Å), and is 7.5 Å thick, with its lowest 50% of atoms held and Si and Ti outermost. In rev-vdW-DF2 its surface energy is 10% above that of the lowest face that was tried, (111), at chemical potentials midway between those of the film's equilibria with its two neighbouring solids. In rev-vdW-DF2's tests of this slab with Cl, CO and an adatom, a finer k-mesh than the energies' moved an energy of adsorption by up to 0.01 eV (0.8%), a wider cell (where the site was the same) by 0.008 eV (0.5%), and more held layers by 0.01 eV (0.7%), where the percentages are of those energies' mean size. By rev-vdW-DF2's static energies this ending would take up more Si even at the film's Si-poor limit, so a lone fragment here binds to a face that would probably be partly covered. The film is taken to be this form of the crystal, though it may grow in another, or be amorphous.", "method": "Plane-wave PAW DFT. rev-vdW-DF2 made the structures and vibrations, from starts that learned potentials proposed, and r²SCAN+rVV10, optB88-vdW and RPBE are single points on those structures. optB88-vdW is close kin to rev-vdW-DF2, so their agreement shows little, and RPBE has no dispersion, so it binds large fragments too weakly. A star marks what is adsorbed. Each fragment is alone in its cell on a clean face, where a film that grows is crowded and rough. Energies are electronic, with no zero-point energy unless they say so. The slab is Ti24Si48, with its lowest 36 atoms held, in a cell of 1.11 nm² by 22.5 Å, with a dipole correction. Its k-mesh is 2×2 shifted for structures and 3×3 shifted for energies, which are extrapolated from a Gaussian smearing of 0.2 eV. Each energy had a search for lower electronic states. rev-vdW-DF2's also tested for a magnet, and the other methods have spin only where it found one. Free molecules and solids were relaxed in rev-vdW-DF2 too, in cells and meshes of their own, and each method has one cutoff for them and the slab. Atoms count as bonded within 1.22 times the sum of their covalent radii plus 0.1 Å, and hollows of different stacking aren't told apart. Wavenumbers are with the slab held still, so by the reduced mass the stretch of a bond to one of its atoms is too low, by up to about half where that atom is much the lighter.", "search": "The learned potential PET-MAD relaxed 112 starts, which were made by docking it at random sites. It then tried 64 changes to the lowest. Another learned potential relaxed 144 more starts. DFT relaxed 3 of the proposed structures.", "known_errors": ["Against 9 binding energies of H, O and small molecules on Ru, Rh and Ir, derived from measurements, the mean absolute error was 0.33 eV (29% of the mean size) in rev-vdW-DF2, 0.49 (43%) in r²SCAN+rVV10, 0.33 (29%) in optB88-vdW and 0.29 (25%) in RPBE. In rev-vdW-DF2, all of them were too strong. RPBE's error is mostly that of NH₃ and two alkanes, which it binds too weakly or not at all. In rev-vdW-DF2, 7 differences between them of over 0.2 eV (0.61 on average) were 25% off, and 100% had the right sign. So rev-vdW-DF2 missed our pass mark (0.2 eV and 25%, with differences under 50% off and 85% right in sign). Trends between faces are barely tested. No measured case had a halogen, a precursor or a large ligand, or was on Mo or a compound.", "In all 26 whole reactions that were checked against tabulated enthalpies (of metal halides, carbonyls and RuO₄), all four methods put the way from the gaseous precursor to the film too far uphill, by a mean 1.6 to 1.9 eV a molecule (47% to 57% of the mean size). Their spread doesn't show this error, and how it's shared among the steps is unknown.", "A random 75 early fragments were searched again, about three times as hard and from another seed. In rev-vdW-DF2 that found a state over 0.1 eV lower (3% of a mean formation energy) in 6 of them, by at most 0.8 eV. The larger ones among them had had about 50 to 65 starts on PET-MAD, where later ones have 112."], "first_starts_that_became_something_else_on_PET-MAD": {"TiCl* + CH3*": 2}, "formation_energy_eV": {"reaction": "Ti(solid) + CH4(g) + HCl(g) → Ti(CH3)Cl* + H2(g)", "rev-vdW-DF2": -3.06, "r²SCAN+rVV10": -3.31, "optB88-vdW": -3.17, "RPBE": -2.28, "range": "1.03 eV, 35% of their mean size (0.25 eV without RPBE)", "signs": "agree"}, "in_rev-vdW-DF2": {"bonded": "Ti to 3 Si and 2 Ti; C to 1 Ti; Cl to 1 Ti", "bonds_to_the_slab_Å": {"Ti1–Si(s)": [2.5, 2.53, 2.76], "Ti1–Ti(s)": [2.85, 3.0], "C2–Ti(s)": [2.3], "Cl6–Ti(s)": [2.46]}, "own_bonds_Å": {"Ti1–C2": 2.17, "C2–H3": 1.12, "C2–H4": 1.11, "C2–H5": 1.12, "Ti1–Cl6": 2.37}, "bader_charge_e": 0.09, "bader_charges_e": {"Ti1": 1.34, "C2": -0.57, "H3": -0.0, "H4": 0.02, "H5": -0.01, "Cl6": -0.68}, "work_function_eV": {"clean": 4.38, "with_it": 4.19}, "d_band_centre_of_the_bonded_atoms_when_clean_eV": 0.95, "largest_move_of_a_slab_atom_Å": 0.14, "wavenumbers_cm-1": "77 111 128 160 183 195 215 289 340 400 512 556 1183 1326 1365 2777 2828 2946", "poses_and_their_eV_above_it_on_the_structures_mesh": [["Ti to 3 Si and 2 Ti; C to 1 Ti; Cl to 1 Ti", 0.0], ["Ti to 3 Si and 2 Ti; C to 1 Ti; Cl to 1 Ti", 0.02], ["Ti to 2 Si and 3 Ti; C to 1 Ti; Cl to 1 Ti", 0.34]], "structure_Å": "Ti1 0.00 0.00 1.47; C2 1.84 0.79 2.29; H3 2.71 1.49 2.14; H4 2.24 -0.06 2.88; H5 1.16 1.38 2.94; Cl6 -1.19 -1.81 2.45; Si(s) 0.81 -1.08 -0.63; Si(s) -1.91 0.19 -0.51; Si(s) -0.31 2.08 0.08; Ti(s) 2.28 0.91 0.04; Ti(s) -1.37 -2.25 0.04"}, "run_times": ["a search for a fragment's poses with the learned potential PET-MAD (78 atoms): 476 s on 16 vCPUs (Intel Xeon).", "relaxations with a learned potential, and not DFT (78 atoms): 22 s on one shared H100.", "rev-vdW-DF2 relaxation of a slab, 4 runs (72 to 78 atoms): 31 to 145 s each on 16 vCPUs (AMD EPYC, Intel Xeon).", "rev-vdW-DF2 single point on a slab, with a search for lower electronic states, 3 runs (72 to 78 atoms): 17 to 367 s each on 16 vCPUs (AMD EPYC, Intel Xeon).", "r²SCAN+rVV10 single point on a slab, with a search for lower electronic states, 2 runs (72 to 78 atoms): 97 to 387 s each on 16 vCPUs (AMD EPYC, Intel Xeon).", "optB88-vdW single point on a slab, with a search for lower electronic states, 2 runs (72 to 78 atoms): 32 to 41 s each on 16 vCPUs (AMD EPYC).", "RPBE single point on a slab, with a search for lower electronic states, 2 runs (72 to 78 atoms): 27 to 38 s each on 16 vCPUs (AMD EPYC, Intel Xeon).", "rev-vdW-DF2 force constants of an adsorbate by finite differences in the DFT code (78 atoms): 459 s on 16 vCPUs (AMD EPYC)."]}